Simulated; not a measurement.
{"formula": "C5H12ClGaO", "space_group": "P2_1/c", "property": "band gap", "method": {"name": "HSE06, without phonons or spin–orbit coupling, but for the values that name the coupling", "program": "dft", "known_error": "In our tests on crystals of molecules or rare-gas atoms, HSE06's gap was 2 to 4.6 eV narrower than our G₀W₀'s and 3.8 narrower than one measured band gap, though 0.3 above one edge of absorption."}, "structure": {"cell": {"a": 7.034, "b": 14.919, "c": 9.546, "beta": 125.2}, "sites": [["Ga", "4e", 0.1275, 0.0335, 0.1771], ["H", "4e", 0.0218, 0.2272, 0.1178], ["H", "4e", 0.0507, 0.0979, 0.3854], ["H", "4e", 0.0567, 0.2341, 0.9488], ["H", "4e", 0.125, -0.0024, 0.7192], ["H", "4e", 0.1745, 0.5104, 0.9504], ["H", "4e", 0.1692, 0.7047, 0.0624], ["H", "4e", 0.2403, 0.6631, 0.8391], ["H", "4e", 0.3194, 0.6422, 0.4252], ["H", "4e", 0.4712, 0.7198, 0.8523], ["H", "4e", 0.4766, 0.6017, 0.8675], ["H", "4e", 0.4785, 0.2053, 0.8903], ["H", "4e", 0.4839, 0.0865, 0.8784], ["C", "4e", 0.0484, 0.0305, 0.3402], ["C", "4e", 0.0717, 0.7325, 0.5215], ["C", "4e", 0.2367, 0.6538, 0.6111], ["C", "4e", 0.363, 0.6597, 0.8041], ["C", "4e", 0.4088, 0.6464, 0.5638], ["O", "4e", 0.0943, 0.573, 0.5534], ["Cl", "4e", 0.4582, 0.0954, 0.2539]], "relaxed_in": "r²SCAN+rVV10", "starting_structure": "a measured one from the Crystallography Open Database"}, "values": {"band_gap_eV": 6.32, "gap_type": "direct", "valence_top_at": "Γ", "conduction_bottom_at": "Γ", "least_direct_gap_eV": 6.32, "band_gap_with_spin_orbit_eV": 6.32}, "ground_state": {"method": "r²SCAN+rVV10", "program": "dft", "energy_above_hull_meV_per_atom": 65, "band_gap_eV": 5.36, "magnetic_order": "none"}, "notes_on_the_results": {"notes": ["Spin–orbit coupling doesn't change the gap in r²SCAN on this structure, and so is taken not to change HSE06's."]}, "run_times": {"this_property": ["HSE06 single point with band energies (80 atoms, 8 k-points, bands at 4 k-points): 50 s on 32 vCPUs (Intel Xeon).", "r²SCAN single point, 2 runs (80 atoms): 14 s (12 k-points) and 25 s (48 k-points) on 16 vCPUs (Intel Xeon).", "r²SCAN single point with band energies, 2 runs (80 atoms, 12 k-points): 19 s (bands at 5 k-points) and 48 s (bands at 46 k-points) on 16 vCPUs (Intel Xeon).", "r²SCAN+SOC single point with band energies (80 atoms, 12 k-points, with a search for the band edges over many further k-points): 49 s on 16 vCPUs (Intel Xeon).", "Together these used 68 vCPU-minutes.", "Of these, the runs added for a study of the band edges with spin–orbit coupling (methods run: r²SCAN, r²SCAN+SOC) used 41 vCPU-minutes.", "A calculation may also rest on runs that weren't added for it."]}}